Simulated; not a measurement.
{"formula": "SbSe", "space_group": "C2/m", "property": "Bader charges", "method": {"name": "r²SCAN+rVV10, with Bader's analysis of the density", "program": "our DFT code", "known_error": "In our tests on over 100 crystals, our DFT code's and VASP's mean charges of an element differed by 0.01 e in the median, and by about 0.3 e at most, in perchlorates, where our DFT code's match a calculation with all the electrons."}, "notes": ["A Bader charge is not an oxidation state: in a salt it's usually smaller, and in an alloy it also counts how the atoms share the space.", "Our own script averages the atoms' charges, and gives any maximum of the density on a bond between two like atoms of a non-metal or metalloid to those atoms.", "Electrons between the atoms, as in an electride, count as an atom's unless the density has a maximum there.", "The values leave out spin–orbit coupling."], "caution": "The crystal's structure or ground state is in some doubt; see the notes after the results.", "values": {"mean_charges_e": {"Sb": 0.64, "Se": -0.64}, "mean_basin_volumes_Å3": {"Sb": 27.5, "Se": 31.6}}, "structure": {"cell": {"a": 14.221, "b": 3.942, "c": 4.248, "beta": 97.05}, "sites": [["Sb", "4i", 0.1016, 0, 0.1062], ["Se", "4i", 0.3615, 0, 0.2785]], "relaxed_in": "r²SCAN+rVV10", "starting_structure": "a calculated one from the Alexandria database"}, "ground_state": {"method": "r²SCAN+rVV10", "program": "our DFT code", "energy_above_hull_meV_per_atom": 90, "magnetic_order": "none"}, "notes_on_the_results": {"notes": ["The remaining notes are on the crystal's structure and ground state.", "Another structure of this formula, one built by analogy with a form of BiSe, in space group P-3m1, whose strongest bonds, judged by their lengths, form layers, lies 68 meV per atom below the crystal."]}, "run_times": {"this_property": ["Our DFT code, r²SCAN+rVV10 single point with Bader charges (4 atoms, 2,000 k-points): 16 s on 16 vCPUs (AMD EPYC)."]}}